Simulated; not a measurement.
{"formula": "PrCu4Al8", "space_group": "I4/mmm", "property": "relaxed structure and formation energy", "method": {"name": "r²SCAN", "program": "our DFT code", "known_error": "On compounds of trivalent lanthanides with 4f in the core in our tests, it missed measured volumes by 1.5% and five formation enthalpies by 0.1 eV per atom on average. Its competing phases and elements may have used one too. Put on one zero, their energies agreed within 0.13 meV per atom in nine of ten, but about one magnetic run in fifty ended in another state."}, "notes": ["A learned potential took the relaxation's first steps, and DFT finished it. No distortion of lower symmetry was looked for, except any that an order of spins or orbitals brings, so the crystal may be unstable against one.", "The hull is built from a list of measured and predicted phases of these elements, in the same method. Most of those were relaxed by a learned potential and then loosely by DFT, which in a few left the potential's cell as it was.", "The states at the Fermi level are averaged over about 0.1 eV.", "A label such as Al1 counts that element's sites, in the structure's order.", "The formation energy is relative to double hcp Pr, fcc Cu and fcc Al.", "Our list of phases has no other structure of this formula, so none was compared.", "Pr is calculated as trivalent, with its 4f electrons held in the core, so their moment and levels are left out. Its PAW file is pslibrary's, regenerated with an added f projector that was set by agreement with VASP.", "Holding 4f in the core leaves false steps in formation energy from one lanthanide to the next. The energy above the hull mostly cancels these steps. A frozen 4f shell overstates the lanthanides' contraction. In our r²SCAN tests against measured cells, insulators' volumes were typically 2% too large with Pr or Nd and 1 to 2% too small with Dy to Tm, against 0.5% too large with Y, La or Lu."], "values": {"formation_energy_eV_per_atom": -0.336, "energy_above_hull_meV_per_atom": 1, "band_gap_eV": 0.0, "states_at_fermi_level_per_eV_per_atom": 0.24, "unenhanced_sommerfeld_coefficient_mJ_per_K2_per_mol_of_atoms": 0.56, "density_g_per_cm3": 5.09, "volume_Å3_per_atom": 15.32, "magnetic_order_without_4f_moments": "none", "dimensions_of_bonding": 3, "is_polar": false, "nearest_neighbours_Å": {"Cu–Al": 2.56, "Al–Al": 2.65, "Pr–Al": 3.08}, "neighbours": {"Pr": "12 Al (4 at 3.08 and 8 at 3.23 Å) and 8 Cu at 3.37 Å", "Cu": "8 Al (4 at 2.56 and 4 at 2.70 Å), 2 Cu at 2.57 Å and 2 Pr at 3.37 Å [icosahedron]", "Al1": "9 Al (5 at 2.65 to 2.80 and 4 at 3.18 Å), 4 Cu at 2.70 Å and 1 Pr at 3.08 Å", "Al2": "4 Cu at 2.56 Å, 6 Al (2 at 2.77, 2 at 2.78 and 2 at 2.80 Å) and 2 Pr at 3.23 Å [distorted icosahedron]"}, "lowest_mixture_of_other_formulas": [{"formula": "PrCu2Al5", "space_group": "Immm", "share_of_atoms": 0.462, "formation_energy_eV_per_atom": -0.402, "structure_is_from": "Alexandria"}, {"formula": "CuAl2", "space_group": "Fm-3m", "share_of_atoms": 0.288, "formation_energy_eV_per_atom": -0.211, "structure_is_from": "the Materials Project"}, {"formula": "PrCu5Al7", "space_group": "Imm2", "share_of_atoms": 0.25, "formation_energy_eV_per_atom": -0.363, "structure_is_by_analogy": true}], "energy_above_that_mixture_meV_per_atom": 1}, "structure": {"cell": {"a": 8.807, "c": 5.136}, "sites": [["Pr", "2a", 0, 0, 0], ["Cu", "8f", 0.25, 0.25, 0.25], ["Al", "8i", 0.3495, 0, 0], ["Al", "8j", 0.2774, 0.5, 0]], "relaxed_in": "r²SCAN", "before_relaxation": {"source": "a calculated one from the Materials Project", "space_group": "I4/mmm", "cell": {"a": 8.799, "c": 5.133}, "sites": [["Pr", "2a", 0, 0, 0], ["Cu", "8f", 0.25, 0.25, 0.25], ["Al", "8i", 0.3497, 0, 0], ["Al", "8j", 0.2781, 0.5, 0]]}}, "notes_on_the_results": {"notes": ["The relaxed crystal is itself among the listed phases, one from the Materials Project, and the Materials Project or the COD lists a sample in its space group.", "No lower state came from starting with parallel spins."]}, "run_times": {"relaxation_and_ground_state": ["The learned potential PET-OMat, first guess at the structure, which DFT may not use (13 atoms): 10 s on 4 vCPUs (AMD EPYC).", "Our DFT code, r²SCAN single point, 5 runs (13 atoms): from 8 s (160 k-points, light settings) to 18 s (500 k-points) on 4 vCPUs (AMD EPYC), summing to 65 s.", "Our DFT code, r²SCAN relaxation (13 atoms, 180 k-points, 5 steps): 7 s on 16 vCPUs (AMD EPYC).", "Our DFT code, r²SCAN single point with band energies (13 atoms, 256 k-points, bands at 140 k-points): 10 s on 16 vCPUs (AMD EPYC).", "Together these used 9.5 vCPU-minutes."]}}